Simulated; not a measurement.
{"formula": "SrPd4P2", "space_group": "Cmmm", "property": "plasma frequency and Fermi velocity", "method": {"name": "r²SCAN", "program": "The DFT code and BoltzTraP2 26.3.1", "known_error": "In our tests on 28 metals, its plasma frequencies missed the measured ones by 13% in the median and were mostly too high, most of all in the magnets Fe and FeSn, at 1.7 and 2.6 times the measured."}, "notes": ["BoltzTraP2 interpolated the bands from 688 irreducible k-points. The sums over the Fermi surface are at 300 K, without spin–orbit coupling. The plasma frequency is Drude's, unscreened. All electrons are taken to have one mean free path λ, which isn't calculated. Correlations that make electrons heavier are left out."], "caution": "The crystal's structure or ground state is in some doubt; see the notes after the results.", "structure": {"cell": {"a": 4.238, "b": 13.04, "c": 4.266}, "sites": [["Sr", "2a", 0, 0, 0], ["Pd", "4i", 0, 0.3254, 0], ["Pd", "4j", 0, 0.1787, 0.5], ["P", "4j", 0, 0.4081, 0.5]], "relaxed_in": "r²SCAN", "starting_structure": "a calculated one from the Alexandria database"}, "values": {"plasma_frequency_eV": 3.92, "rms_fermi_velocity_1e5_m_per_s": 4.72, "resistivity_times_mean_free_path_1e-16_ohm_m2": 16.9, "lowest_plasma_frequency_eV": 3.73, "highest_plasma_frequency_eV": 4.02, "resistivity_times_mean_free_path_along_best_axis_1e-16_ohm_m2": 15.8, "resistivity_times_mean_free_path_along_worst_axis_1e-16_ohm_m2": 19.1}, "ground_state": {"method": "r²SCAN", "program": "dft", "energy_above_hull_meV_per_atom": 57, "magnetic_order": "none"}, "notes_on_the_results": {"notes": ["The plasma frequency is 4.02 eV along b, 3.99 along a and 3.73 along c, with a root mean square of 3.92. On their own k-mesh, these sums have 0.44 states per eV and atom at the Fermi level.", "The resistivity times λ is 15.8 × 10⁻¹⁶ Ω m² along c, 16.1 along a and 19.1 along b, with a harmonic mean of 16.9.", "The remaining notes are on the crystal's structure and ground state.", "The crystal lies 57 meV per atom above another structure of this formula, one built by analogy with a form of CePt₄P₂, in space group Pnma."]}, "run_times": {"this_property": ["r²SCAN single point with band energies (7 atoms, 378 k-points, bands at 122 k-points): 23 s on 4 vCPUs (Intel Xeon).", "r²SCAN single point with band energies, 4 runs (7 atoms, 378 k-points): from 12 s (bands at 688 k-points) to 24 s (bands at 320 k-points) on 16 vCPUs (Intel Xeon), summing to 65 s.", "BoltzTraP2, band interpolation and Boltzmann transport, 3 runs (7 atoms, 4 bands): from 6 s (122 irreducible k-points) to 7 s (302 irreducible k-points) on 4 vCPUs (AMD EPYC), summing to 19 s.", "Together these used 20 vCPU-minutes."]}}